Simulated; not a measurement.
{"formula": "TlMgUCl6", "space_group": "P-31c", "property": "orbital make-up of the electronic states", "method": {"name": "r²SCAN+U (U = 1 eV on uranium), with Löwdin's projections of the states", "program": "dft", "known_error": "We haven't tested it with a U on an f shell, and without a U another choice of orbitals often changes a share by 10 to 60% of itself, and typically moves a centre by 0.1 eV, or by 0.3 for an early metal's d and 0.7 for a metal's p."}, "notes": ["The DFT code projects the states on free atoms' orbitals, made orthogonal by Löwdin's method, and our own script averages over energy, so counts and shares are approximate.", "A shell's centre is the mean energy of the middle 80% of its filled states, over all its element's atoms, and its marks are the means around their 10% and 90% points. Its count includes its share of the bonds, so a formally empty shell has one too.", "Energies are from the valence-band top, and states are counted down to −12 eV, or −17 for Tl 6s, Tl 6p, U 6d and Cl 3p. A shell may have gaps between its marks, so its centre is a mean and needn't be a level. Weight in a distant band can pull a mark far out, and the centre too.", "The U lowers the filled states of the shell that it acts on and raises the empty ones, so these figures depend on its size.", "In reality the 5f states of U are much changed by spin–orbit coupling and by correlation, which are left out, so their figures are only a rough guide.", "The shares of the highest filled and the lowest empty state are means over any states that are degenerate with them. Those within 0.3 eV can differ, since a flatter band nearby can outweigh that state.", "The rest of the states lies in shells that aren't named, such as most elements' outer s, or in no orbital, as between the atoms. Most metals' empty p shells aren't projected on, so their neighbours' counts and shares take in part of that weight.", "The d shell of U is wide enough to take in part of the neighbours' states, so its weight in the filled states can be too high.", "These states are calculated without spin–orbit coupling, which would split Tl 6p.", "The remaining notes are on the crystal's structure and ground state.", "The ground state's moments on uranium are the spins alone, without the orbital moments that spin–orbit coupling brings. The real moments on uranium, and their order, may be quite different, or they may vanish.", "In our tests on UO₂, CeO₂ and CeF₃, the gap in r²SCAN+U was about 1 to 3 eV too narrow (against the measured gaps in Chen and Kaltsoyannis, J. Phys. Chem. C 126, 11426, 2022; Lukens et al., Chemical Science, 2023; and Itoh et al., Journal of Luminescence, 2009).", "With spin–orbit coupling a gap in r²SCAN+U is usually too narrow, so it needn't be nearer the real one than the gap without.", "r²SCAN+U can choose the wrong magnetic order, or give one to a crystal that really has none."], "caution": "The crystal's structure or ground state is in some doubt; see the notes after the results.", "values": {"filled_shells": {"Tl 6s": {"electrons_per_atom": 2.0, "centre_eV": -5.06, "lower_mark_eV": -6.4, "upper_mark_eV": -2.7}, "Tl 6p": {"electrons_per_atom": 0.6, "centre_eV": null, "lower_mark_eV": null, "upper_mark_eV": -3.7}, "U 6d": {"electrons_per_atom": 1.6, "centre_eV": null, "lower_mark_eV": null, "upper_mark_eV": -3.7}, "U 5f": {"electrons_per_atom": 3.2, "centre_eV": -0.06, "lower_mark_eV": -2.0, "upper_mark_eV": 0.0}, "Cl 3p": {"electrons_per_atom": 5.5, "centre_eV": -4.11, "lower_mark_eV": -5.3, "upper_mark_eV": -3.3}}, "shares_within_0.3_eV_of_the_valence_band_top_percent": {"U 5f": 96, "Cl 3p": 3, "the rest": 1}, "shares_within_0.3_eV_of_the_conduction_band_bottom_percent": {"U 5f": 66, "U 6d": 17, "Tl 6p": 7, "Cl 3p": 4, "the rest": 6}, "shares_of_the_highest_filled_state_percent": {"U 5f": 95, "Cl 3p": 4, "the rest": 1}, "shares_of_the_lowest_empty_state_percent": {"U 6d": 45, "Tl 6p": 24, "the rest": 30}, "other_spins_edge_below_the_valence_band_top_eV": 2.4, "other_spins_edge_above_the_conduction_band_bottom_eV": 0.28, "top_and_bottom_have_opposite_spins": false}, "structure": {"cell": {"a": 6.947, "c": 13.617}, "sites": [["Tl", "2b", 0, 0, 0], ["Mg", "2c", "1/3", "2/3", 0.25], ["U", "2d", "2/3", "1/3", 0.25], ["Cl", "12i", 0.0276, 0.3844, 0.1415]], "relaxed_in": "r²SCAN+U (U = 1 eV on uranium)", "starting_structure": "a calculated one from the Alexandria database"}, "ground_state": {"method": "r²SCAN+U", "program": "dft", "energy_above_hull_meV_per_atom": 49, "magnetic_order": "ferromagnetic", "kind_of_order_is_decided_in_this_method": false}, "notes_on_the_results": {"notes": ["Part of Tl 6p lies far down, among the s bands, which pull its lower mark down to −16.3 eV, and can pull its centre too, which comes out at −6.60 eV, so neither is given as a value.", "Part of U 6d lies far down, among the s bands, which pull its lower mark down to −16.3 eV, and can pull its centre too, which comes out at −6.75 eV, so neither is given as a value.", "The remaining notes are on the crystal's structure and ground state.", "The magnetic order is undecided, since the lowest states are too close to rank with confidence.", "The electrons with a U may settle in several states, and this is the lowest that a search found in this cell."]}, "run_times": {"this_property": ["r²SCAN+U single point with density of states (18 atoms, 48 k-points, 324-point k-mesh for the density of states, spin-polarised): 26 s on 16 vCPUs (AMD EPYC)."]}}